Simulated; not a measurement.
{"formula": "La5In2Sb", "space_group": "I4/mcm", "property": "electric field gradients and quadrupole couplings", "method": {"name": "r²SCAN", "program": "dft", "known_error": "In our tests on 74 crystals, none a known magnet or with a U, 83 quadrupole couplings lay typically 10% from the measured ones, but small ones can be far off, and in four salts with nearly degenerate d orbitals Fe's Mössbauer splittings were mostly 1.6 to 3 times too large."}, "notes": ["The gradients are for atoms at rest. Vzz is the tensor's principal value of largest size. A coupling is the size of eQVzz/h, for the isotope's tabulated quadrupole moment Q (Stone, IAEA, INDC(NDS)-0833, 2021). A site's number counts its element's sites in the structure's order.", "Spin–orbit coupling is left out, which can move the gradients at and beside In and Sb. In our tests it moved some heavy elements' by next to nothing, and Bi's in Bi₂Se₃ by over half.", "The gradients are those of the magnetic state, whose order, uneven filling of the orbitals or slight distortion can give a site a gradient or an asymmetry that the structure's symmetry forbids. Where it makes a site's atoms differ, the largest is given. An NQR line leaves out the hyperfine field of that order, which would split it."], "caution": "Some of these results are doubtful; see the notes after them.", "values": {"sites": {"La1": {"Vzz_1e21_V_per_m2": 5.75, "asymmetry": 0.0, "isotope": "139La", "quadrupole_coupling_size_MHz": 28.6, "highest_NQR_line_MHz": 6.14}, "La2": {"Vzz_1e21_V_per_m2": 10.4, "asymmetry": 0.15, "isotope": "139La", "quadrupole_coupling_size_MHz": 51.6, "highest_NQR_line_MHz": 11.0}, "In": {"Vzz_1e21_V_per_m2": -8.81, "asymmetry": 0.37, "isotope": "115In", "quadrupole_coupling_size_MHz": 164, "highest_NQR_line_MHz": 27.1}, "Sb": {"Vzz_1e21_V_per_m2": -10.2, "asymmetry": 0.0, "Vzz_axis": "along c (towards a neighbouring La)", "isotope": "121Sb", "quadrupole_coupling_size_MHz": 134, "highest_NQR_line_MHz": 40.3}}}, "structure": {"cell": {"a": 8.827, "c": 13.465}, "sites": [["La", "4c", 0, 0, 0], ["La", "16l", 0.1678, 0.6678, 0.1539], ["In", "8h", 0.3722, 0.8722, 0], ["Sb", "4a", 0, 0, 0.25]], "relaxed_in": "r²SCAN", "starting_structure": "a calculated one from the Alexandria database"}, "ground_state": {"method": "r²SCAN", "program": "dft", "energy_above_hull_meV_per_atom": 27, "magnetic_order": "ferromagnetic"}, "notes_on_the_results": {"notes": ["By Löwdin's projections, Sb's p orbital along the axis of Vzz holds 1.31 electrons, and the two across it 1.24 each on average. These counts move charge from anions to cations, so they compare only between sites with like neighbours, and to about 0.03 electron. In our tests an imbalance of under 0.2 electron followed the gradient poorly.", "At La1, La2 and In, a coarser mesh of k-points may change the gradient by up to a quarter, or by 0.04 × 10²¹ V/m² where it is small.", "The remaining notes are on the crystal's structure and ground state.", "DFT often gives a metal weak moments that the real one lacks, so this one's may not be real."]}, "run_times": {"this_property": ["r²SCAN single point with electric field gradients, 2 runs (16 atoms, spin-polarised): 61 s (200 k-points) and 1.8 min (400 k-points) on 16 vCPUs (AMD EPYC).", "r²SCAN single point (16 atoms, 200 k-points, spin-polarised): 84 s on 16 vCPUs (AMD EPYC).", "Together these used 67 vCPU-minutes."]}}